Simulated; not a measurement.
{"formula": "FeSe2", "space_group": "Pnnm", "property": "refractive index and optical absorption", "method": {"name": "r²SCAN by independent particles, moved to HSE06's gap, without excitons, local fields, phonons or spin–orbit coupling", "program": "dft", "known_error": "In our tests on 54 crystals with direct gaps over 1.2 eV, it missed the refractive index measured below the gap by 3% on average, while Abbe numbers were about a quarter too high, and absorption near the edge was often only half the measured."}, "notes": ["The onsets share the error of HSE06's gap. In our tests on eight compounds of Cr, Fe, Co or Ni without moments, HSE06's gap was always wider than the measured one, by 0.5 to 2.3 eV, about as much as it lay above plain r²SCAN's.", "Coordinates of k are in the reciprocal axes of the conventional cell."], "caution": "Some of these results are doubtful; see the notes after them.", "values": {"refractive_index_at_long_wavelengths": 3.79, "electronic_permittivity": 14.4, "refractive_index_at_589_nm": 4.83, "refractive_index_at_589_nm_by_polarisation": {"along a": 5.29, "along b": 4.76, "along c": 4.39}, "birefringence_at_long_wavelengths": 0.461, "birefringence_at_589_nm": 0.892, "abbe_number": null, "onset_of_direct_absorption_at_1_per_μm_eV": 2.2, "onset_above_band_gap_eV": 0.61, "onset_of_direct_absorption_at_10_per_μm_eV": 2.24, "direct_absorption_at_589_nm_per_μm": 0, "efficiency_of_an_ideal_solar_cell_0.5_μm_thick_by_direct_absorption_percent": 12.4}, "structure": {"cell": {"a": 4.783, "b": 5.759, "c": 3.583}, "sites": [["Fe", "2a", 0, 0, 0], ["Se", "4g", 0.2134, 0.3697, 0]], "relaxed_in": "r²SCAN", "starting_structure": "a measured one from the Crystallography Open Database"}, "ground_state": {"method": "r²SCAN", "program": "dft", "energy_above_hull_meV_per_atom": 21, "magnetic_order": "none"}, "notes_on_the_results": {"notes": ["Every transition is moved up by 0.89 eV, which makes the least direct gap 2.20 eV, as in HSE06. The band gap in HSE06 is 1.59 eV, and without phonons nothing is absorbed between the two.", "The transition across r²SCAN's least direct gap, at a point near k = (0, 0.36, 0), is forbidden or nearly so: its Kane energy 2|p|²/m is under 0.01 eV. The first transition at that point whose mean Kane energy is 1 eV or more lies 1.70 eV higher. But absorption is strong just above that gap, so the transition across the least direct gap doesn't describe the edge.", "The polarisations' onsets lie close together: their spread, from where one reaches 1 per μm to where all do, is 0.01 eV.", "Up to 9 eV, the mean ε₂, smoothed, has peaks of 25 at 3.3 eV and 20 at 4.5 eV.", "The mean index rises by 0.5253 from 656 to 486 nm, for an Abbe number of 7.3, which doesn't count, since the crystal absorbs at or near those wavelengths.", "Sunlight (AM1.5G) offers 25.8 mA/cm² above the band gap of 1.59 eV, of which a film 500 nm thick on a mirror, with no reflection at its front, absorbs 10.7. With only the radiative loss of a perfect absorber with that gap, a film's efficiency would be 12.4%. That counts only direct absorption. With so indirect a gap a real film also absorbs with a phonon's help, as silicon does, and could be far more efficient.", "If this gap lies between the filled and the empty d levels of Fe, HSE06 may overstate it, since in pyrite it sets such levels over 1 eV farther apart than GW does (Zhang and Jiang, 2021, Front. Chem. 9, 747972). The onsets would then be too high, and the index too low.", "The remaining notes are on the crystal's structure and ground state.", "At its size, the gap in r²SCAN is typically 20 to 40% too narrow, by our tests, and can be under half the real one."]}, "run_times": {"this_property": ["HSE06 single point with band energies (6 atoms, 192 k-points, bands at 8 k-points): 97 s on 16 vCPUs (AMD EPYC).", "r²SCAN single point with independent-particle optics, 2 runs (6 atoms, 320 k-points): 14 s (1 k-point for the optics, 19 empty bands) and 3.1 min (31 empty bands) on 4 vCPUs (AMD EPYC).", "Together these used 39 vCPU-minutes."]}}